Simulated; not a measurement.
{"formula": "InGa2N3", "space_group": "Cmc2_1", "property": "point defect", "of": {"defect": "N on In's site"}, "method": {"name": "HSE06 supercell at one k-point, with the atoms held where r²SCAN left them after a search in PBEsol, and corrected for its size", "program": "VASP 6.6.1, with our DFT code for the band gap and the permittivities, and pydefect 0.10.1 for the correction", "known_error": "This sort of defect wasn't checked systematically, but donors' levels deeper than 0.1 eV were 0.3 eV from measured ones on average, and anion vacancies' 0.5 eV."}, "notes": ["Charges from +2 to −2 were calculated, in a supercell of 72 atoms whose images lie 9.9 Å apart. There, at one mean-value k-point, away from Γ, VASP relaxed 20 defect structures with PBEsol, and then, with r²SCAN, the best at each charge that the defect held. A relaxation stops, often at its first step in the second functional, once it is predicted to gain under 4 meV more in the first or 8 meV in the second, and that gain is counted. One that runs out of steps may have up to 50 meV left. The size correction (after Kumagai and Oba) uses a static permittivity of 10.6 to 12.0 by axis.", "Only the nearest neighbours are listed, so longer bonds may be left out.", "The remaining notes are on the crystal's structure and ground state.", "The gap in r²SCAN is typically 20 to 30% too narrow, by our tests."], "caution": "Some of these results are doubtful; see the notes after them.", "structure": {"cell": {"a": 9.919, "b": 5.72, "c": 5.335}, "sites": [["In", "4a", 0, 0.1751, 0], ["Ga", "8b", 0.1705, 0.3366, 0.4968], ["N", "4a", 0, 0.1926, 0.5935], ["N", "8b", 0.1804, 0.3467, 0.1304]], "relaxed_in": "r²SCAN", "starting_structure": "a calculated one from the Materials Project"}, "values": {"host_band_gap_eV": 2.16, "stable_charges": null, "transition_levels": [{"charges": "+2/0", "above_valence_band_eV": null, "below_conduction_band_eV": null}]}, "ground_state": {"method": "r²SCAN", "program": "our DFT code", "energy_above_hull_meV_per_atom": 12, "magnetic_order": "none"}, "notes_on_the_results": {"notes": ["VASP then ran HSE06 on four of the defect's structures and on the perfect cell, with the atoms held. Those are the states that were stable in r²SCAN or might become so, and the hybrid hasn't tested any other charge. The valence-band top is the perfect cell's highest level, moved by r²SCAN's step from its k-point to the true top, and the gap of 2.2 eV is HSE06's by our DFT code.", "The study in r²SCAN has these doubts. A separate search, for the crystal's doping limits, found this defect lower, with a formation energy at the valence-band top of 4.51 eV at a charge of +3 and 4.89 eV at +2. So which charges are stable isn't settled, nor is any level or energy that this undercuts. The hybrid ran only on its structures, so a level beside a charge of +3, +2 and 0 isn't settled here either.", "As the Fermi level rises through the gap, the defect's charge seems to go from +2 to 0. (+2/0) isn't settled, and came out 0.69 eV above the valence-band top and 1.47 eV below the conduction-band bottom. It takes more than one electron at once (negative U), and there the charge +1 lies 0.24 eV higher. No negative state was found to be stable in the gap (though the crossing (0/−1) lies only 0.38 eV inside the conduction band).", "Counting from the valence-band top, the study from r²SCAN's energies, in the same gap, has (+2/0) at 0.62 eV. Not all of that study's levels are settled.", "At a charge of +2, it has 3 N at 1.36 to 1.39 Å, where In had 4 N at 2.16 Å (of which 1 N is now 2.95 Å away), and lies 0.7 Å off the site, and 3 N atoms have moved 0.6 to 0.7 Å towards the defect's site. At a charge of 0, it has 1 N at 1.16 Å, where In had 4 N at 2.16 Å (of which 3 N are now 2.56 to 2.71 Å away), and lies 0.6 Å off the site.", "At a charge of 0, HSE06 leaves a force of 1.8 eV/Å, net of any in the perfect cell, on an atom, so that state might gain up to some tenths of an eV by relaxing."]}, "run_times": {"this_property": ["Our DFT code, r²SCAN single point (12 atoms, 72 k-points): 5 s on 4 vCPUs (Intel Xeon 6975P-C).", "Our DFT code, HSE06 single point (12 atoms, 90 k-points): 46 s on 16 vCPUs (AMD EPYC).", "Our DFT code, r²SCAN single point with band energies (12 atoms, 150 k-points, bands at 4 k-points): 10 s on 4 vCPUs (AMD EPYC 9R45).", "Our DFT code, r²SCAN DFPT Γ-point phonons, permittivity and Born charges with their ground state (12 atoms, 144 k-points, 576-point k-mesh for the density and further k-points of its own for the field's response): 6.2 min on 4 vCPUs (AMD EPYC).", "pydefect, finite-size charge corrections, 22 runs: 2 to 4 s each on 4 vCPUs, summing to 65 s.", "Its runs, timed or not, include those on the perfect crystal, and the semilocal search for the defect's structures."]}}